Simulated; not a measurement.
{"title": "Cl• breaking the Si–O back bond of (*O)₃SiF, from the Si side, on α-cristobalite SiO₂(101) with 4.9 F per nm²", "sort": "a radical's attack on a back bond", "process": "chemical etching, by neutral molecules or atoms in a vacuum, with no ions, light or solvent", "equation": "(*O)₃SiF + Cl(g) → (*O)₂SiClF + *O•", "notation": "A star marks an atom that is bound to the rest of the solid, a dot a dangling bond, and (g) one molecule or atom in the gas.", "surface": "α-cristobalite SiO₂(101) with 4.9 F per nm².", "molecules": ["Cl, chlorine atom"], "series": [{"series": "A radical breaks one of a surface atom's bonds (the surface: α-cristobalite SiO₂(101) with 4.9 F per nm²; the site: 1; the bond: to *O (a back bond); the atom's end groups: F; the atom's bonds to the solid: 3; the atom that the radical attacks: the reacting one)", "what_changes": "the etchant", "here": "Cl"}, {"series": "A radical breaks one of a surface atom's bonds (the etchant: Cl; the atom's end groups: F; the atom's bonds to the solid: 3; the atom that the radical attacks: the reacting one; the kind of bond: one to the solid)", "what_changes": "the surface and its site", "here": "α-cristobalite SiO₂(101) with 4.9 F per nm²; site 1; (*O)₃SiF; bond to *O (a back bond)"}, {"series": "A radical breaks one of a surface atom's bonds (the etchant: Cl; the surface: α-cristobalite SiO₂(101) with 4.9 F per nm²; the site: 1; the atom's end groups at first: F; the atom that the radical attacks: the reacting one; the kind of bond: one to the solid; the earlier steps' gas: HF)", "what_changes": "the number of earlier steps on that atom", "here": "0, (*O)₃SiF, bond to *O (a back bond)"}], "method": {"slab": "The slab was cut from the bulk crystal, with two sheets of tetrahedra. Its lowest layers are held at the bulk's places, and their cut bonds are capped with H. Its top was annealed with the learned potential PET-MAD-S 1.6, and r²SCAN+rVV10 then chose among several forms. For this record DFT relaxed all but the 40 held atoms of the slab's 104 (Si₃₂H₈O₅₆F₈), in a periodic cell of 12.86 by 12.86 Å at 99° (1.63 nm²) that is 25 Å high. The cell's sides and the held atoms' places were set beforehand, with our DFT code, another plane-wave PAW code.", "dft": "Plane-wave PAW DFT in VASP 6.6.1, with a cutoff of 500 eV, the Γ point alone, Gaussian smearing of 0.01 eV and a dipole correction. Each gas is one molecule in a box, at the same cutoff. The PAW datasets are VASP's Cl_h, F_GW_new, H_GW, O_GW_new and Si, whose projectors are applied in real space on slabs. Structures were converged on r²SCAN+rVV10's own forces, to 0.03 eV/Å unless a doubt says otherwise, by our optimiser, in which a learned potential only chooses the next point. A few later relaxations took BFGS steps instead. Each energy is then a single point from a fresh start, with its total moment held at a whole number. Where a closed shell on a slab had orbitals that polarise easily, or a narrow gap, a start with opposed moments was tried too, and a triplet if that won, if the gap was narrow or, in r²SCAN+rVV10, if one atom had filled and empty levels close together. A molecule with a small gap was tried at other total moments. Other methods began from r²SCAN+rVV10's moments, and on a slab kept an open shell's total. The lowest state is given, and that search can miss a lower one. The values in HSE06-D3(BJ), rev-vdW-DF2 and RPBE are such single points on r²SCAN+rVV10's structures, and not those methods' own minima or saddles. RPBE has no dispersion term, so can put a state that dispersion binds, as it does a large adsorbed molecule, far too high. Short launches in RPBE start each run, seed its spins, and print the charges of r²SCAN+rVV10's orbitals, which they then hold still. Their energies and forces, of which VASP can warn, aren't used. HSE06's exact exchange is on VASP's coarser grid (PRECFOCK = Fast), which by an estimate puts about 1% of such cases off by 0.02 to 0.05 eV, or over 10% of a small value.", "search": "Paths were searched with the potential PET-MAD (PET-MAD-S 1.6, learned from r²SCAN without spin), with D3(BJ) added. From 3 choices of reacting atoms it relaxed 105 poses with the bonds half made, tried to climb from 15 of them to saddles, and drove the bonds from 10 other starts, and found 11 paths, repeats included. 2 of the lowest paths were then tried in DFT. The record gives one that runs downhill from the gas if there is one, and otherwise the lowest, preferring those without side reactions. Each saddle has a negative curvature in DFT, and was followed down on both sides. A lower path, or another reaction altogether, may exist. Any barrier between the gas and the path's start wasn't searched for in DFT. Beside those counts, a second search from 29 new starts, with another learned potential, offered DFT two further paths. The path that is given came from it. Paths that begin after some other reaction were refused. The lowest product was also sought by a second search, from new starts. Products with no other broken bond were also sought from every side of the bond. In a further try DFT led the etchant to the bond along 5 open lines, which PET-MAD had helped to choose. On a line, one of the etchant's atoms was held near points 0.2 Å apart while the rest relaxed roughly, and was then let go. Saddles were sought freely from the humps of any line that ended as asked. Of 5 starts, none gave the step's new bonds with no other change, and none took the etchant to another atom or bond.", "clusters": "A value “on a cluster” is the slab's in HSE06-D3(BJ), plus the named method's less HSE06-D3(BJ)'s on H5ClFO3Si2, which is cut from each structure around the reacting atoms, with H on its 5 cut bonds. A gas is its own cluster. Those runs are PySCF's, all-electron and scalar-relativistic (X2C), with density fitting and no counterpoise correction. The functionals are in x2c-TZVPPall with added diffuse functions, and the VV10 and rVV10 terms are evaluated on densities that were converged without them. CCSD(T) is on restricted Hartree–Fock orbitals in x2c-TZVPPall, with a frozen core, and without the empty natural orbitals that MP2 and HSE06 hardly fill. MP2 adds those orbitals and the step to x2c-QZVPPall with diffuse functions, without extrapolating. Whatever the cluster leaves out, such as most of a molecule's binding by dispersion, stays the hybrid's. As a test of the cut, the change from r²SCAN+rVV10 to HSE06-D3(BJ) in the barrier differs by 0.02 eV between cluster and slab, or 1% of that value. In six steps of deposition, ωB97M-V's values on a cluster lay a mean 0.07 eV (6%) from its values on the whole slab in our DFT code, mostly binding more, and 0.19 eV (25%) for one adsorption.", "zero_point_terms": "They are harmonic, from the vibrations of 7 atoms at and around the reacting bonds, with all the others held. DFT's are from central differences of 0.03 Å, which soften the turning of an X–H, so that a free H₂'s or HF's reads up to about 200i cm⁻¹. "}, "known_errors": ["For five abstractions of H from silanes and germane by H or Br atoms in the gas, whose measured activation energies are 0.03 to 0.22 eV, r²SCAN+rVV10 and HSE06-D3(BJ) gave no barrier, and CCSD(T) on r²SCAN+rVV10's paths was 67% too low, so all missed our mark. The highest step of one atom's removal didn't predict the measured activation energies of eight whole etches of Si and SiO₂, and missed our mark. Three of those, all by halogens or their atoms, had a stage for which no path to a stable product was found, and the other five were off by 0.8 eV on average (about 80%). These checks, and any counts of repeated searches, are from calculations in our DFT code, another code. The quickest 26 of 28 steps that were searched afresh in both codes had the same sort of outcome, though in one a search found only a part of the path. Their r²SCAN+rVV10 barriers and other energies differed by a mean 0.018 eV (under 2%), and by at most 0.05 eV but for two reaction energies (0.13 and 0.28 eV), whose searches probably found different products. The other 2 weren't compared.", "In a random 44 steps with a whole barrier, a harder search from another seed moved that by a mean 0.04 eV (3%), and lowered no highest saddle by over 0.05 eV, but in two it found only a barrier 0.3 or 0.5 eV (5 or 48%) higher. Of eight with a partial or stray path, it lowered one by 1.05 eV (75% of those barriers' mean). Of 11 with no barrier, it gave a saddle in one. ", "Energies are electronic ones, extrapolated to no smearing, with no zero-point, thermal or entropy terms and no spin–orbit coupling. They hold for this slab and coverage, and the slab's size wasn't varied for this case.", "A radical's barrier depends on the side from which it comes, and even a harder search can miss the best side. "], "doubts": ["Semilocal DFT spreads an unpaired electron too widely, which usually lowers a radical's barriers, and can remove them.", "Spin–orbit coupling is left out. It lowers a free halogen atom more than a bound one, so energies from the gas are too low, slightly for Cl and most for I."], "reacting_bonds": {"mechanism_searched": "The radical binds to the reacting Si atom, and the bond parts. An attack on the bond's other atom is another step.", "site_and_mechanism": "directly", "bonds_to_form": ["Si81–Cl105"], "bonds_to_break": ["Si81–O57"]}, "outcome": "One saddle was found on the path.", "values": [{"quantity": "barrier", "definition": "The energy of the saddle less that of intermediate 1.", "eV": {"r²SCAN+rVV10": 1.38, "CCSD(T) on a cluster": 1.96, "HSE06-D3(BJ)": 1.57, "rev-vdW-DF2": 1.19, "RPBE": 1.14, "ωB97M-V on a cluster": 1.71}, "agreement": "The slab's 3 methods with dispersion span 0.38 eV, or 28% of r²SCAN+rVV10's value.", "zero_point_term_to_add_eV": {"r²SCAN+rVV10": -0.05}}, {"quantity": "saddle's energy from the gas", "definition": "The energy of the saddle less that of the reactants apart. It's negative where the saddle lies below the gas's level.", "eV": {"r²SCAN+rVV10": 1.17, "CCSD(T) on a cluster": 1.9, "HSE06-D3(BJ)": 1.43, "rev-vdW-DF2": 0.98, "RPBE": 1.28, "ωB97M-V on a cluster": 1.59}, "agreement": "The slab's 3 methods with dispersion agree on the sign, and span 0.45 eV, or 38% of r²SCAN+rVV10's value. RPBE, without dispersion, has the same sign as r²SCAN+rVV10.", "zero_point_term_to_add_eV": {"r²SCAN+rVV10": -0.04}}, {"quantity": "reverse barrier", "definition": "The energy of the saddle less that of the path's end.", "eV": {"r²SCAN+rVV10": 0.23, "CCSD(T) on a cluster": 0.54, "HSE06-D3(BJ)": 0.38, "rev-vdW-DF2": 0.03, "RPBE": 0.13, "ωB97M-V on a cluster": 0.46}, "agreement": "The slab's 3 methods with dispersion span 0.35 eV, or 152% of r²SCAN+rVV10's value.", "zero_point_term_to_add_eV": {"r²SCAN+rVV10": -0.02}}, {"quantity": "largest rise", "definition": "Each method's own largest rise from one state to a later one, between the reactants and the products, among the states that it calculated. In r²SCAN+rVV10 it's from intermediate 1 to the saddle.", "eV": {"r²SCAN+rVV10": 1.38, "CCSD(T) on a cluster": 1.96, "HSE06-D3(BJ)": 1.57, "rev-vdW-DF2": 1.19, "RPBE": 1.28, "ωB97M-V on a cluster": 1.71}, "agreement": "The slab's 3 methods with dispersion span 0.38 eV, or 28% of r²SCAN+rVV10's value.", "zero_point_term_to_add_eV": {"r²SCAN+rVV10": -0.05}}, {"quantity": "adsorption energy", "definition": "The energy of intermediate 1 less that of the reactants apart. It's negative where the gas binds, before it reacts. Only places near the reacting sites were searched.", "eV": {"r²SCAN+rVV10": -0.22, "CCSD(T) on a cluster": -0.06, "HSE06-D3(BJ)": -0.14, "rev-vdW-DF2": -0.22, "RPBE": 0.14, "ωB97M-V on a cluster": -0.12}, "agreement": "The slab's 3 methods with dispersion agree on the sign, and span 0.08 eV, or 36% of r²SCAN+rVV10's value. RPBE, without dispersion, has the opposite sign to r²SCAN+rVV10.", "zero_point_term_to_add_eV": {"r²SCAN+rVV10": 0.01}}, {"quantity": "reaction energy", "definition": "The energy of the path's end less that of the reactants apart. It's negative where the step releases energy. The product is the minimum in which this path ends, and may not be the lowest.", "eV": {"r²SCAN+rVV10": 0.94, "CCSD(T) on a cluster": 1.36, "HSE06-D3(BJ)": 1.05, "rev-vdW-DF2": 0.95, "RPBE": 1.15, "ωB97M-V on a cluster": 1.13}, "agreement": "The slab's 3 methods with dispersion agree on the sign, and span 0.11 eV, or 12% of r²SCAN+rVV10's value. RPBE, without dispersion, has the same sign as r²SCAN+rVV10.", "zero_point_term_to_add_eV": {"r²SCAN+rVV10": -0.02}}, {"quantity": "reaction energy to the lowest product found", "definition": "The same equation's energy, to the lowest product found, which was built from another form of it by exchanging the places of unlike groups on one or two atoms, and relaxed by DFT. No path to that product was calculated. This case's series take this value. Its route or site: directly. In it O57 is bonded to Si53; Si81 is bonded to F101, O78, O85 and Cl105; Cl105 is bonded to Si81.", "eV": {"r²SCAN+rVV10": 0.74, "HSE06-D3(BJ)": 0.9, "rev-vdW-DF2": 0.66, "RPBE": 1.06}, "agreement": "The slab's 3 methods with dispersion agree on the sign, and span 0.24 eV, or 32% of r²SCAN+rVV10's value. RPBE, without dispersion, has the same sign as r²SCAN+rVV10."}], "rate_constants": {"about": "log₁₀ of rates in s⁻¹ over one saddle at one site, by harmonic transition-state theory. Each takes its method's energies, and r²SCAN+rVV10's quantum vibrations of the atoms that the zero-point terms cover, with those under 50 cm⁻¹ raised to that. The spread is that of the methods with dispersion. It isn't the whole error, since tunnelling, other paths, anharmonic motion and the other atoms' entropy are left out. None is given where a barrier is too low for the theory, or from a molecule that the method binds by under 3kT. They haven't been checked against measurements, and aren't rates of growth or etching.", "tables": [{"of": "From the gas over the saddle. It's for a free site and an ideal gas at 1 Torr, and holds while adsorbed molecules mostly desorb again. None is given where they would mostly fill the site.", "rates": [{"celsius": 25, "log10_per_second": {"r²SCAN+rVV10": -15.0, "CCSD(T) on a cluster": -27.4, "HSE06-D3(BJ)": -19.5, "rev-vdW-DF2": -11.8, "RPBE": -17.0, "ωB97M-V on a cluster": -22.1}, "spread_in_decades": 15.6}, {"celsius": 250, "log10_per_second": {"r²SCAN+rVV10": -6.7, "CCSD(T) on a cluster": -13.7, "HSE06-D3(BJ)": -9.2, "rev-vdW-DF2": -4.8, "RPBE": -7.8, "ωB97M-V on a cluster": -10.7}, "spread_in_decades": 8.9}, {"celsius": 600, "log10_per_second": {"r²SCAN+rVV10": -2.1, "CCSD(T) on a cluster": -6.4, "HSE06-D3(BJ)": -3.7, "rev-vdW-DF2": -1.0, "RPBE": -2.8, "ωB97M-V on a cluster": -4.6}, "spread_in_decades": 5.4}]}, {"of": "From intermediate 1 over the saddle. The molecule can desorb instead, so this doesn't rank gases by how readily they react.", "rates": [{"celsius": 25, "log10_per_second": {"r²SCAN+rVV10": -10.3, "CCSD(T) on a cluster": null, "HSE06-D3(BJ)": -13.4, "rev-vdW-DF2": -7.0, "RPBE": null, "ωB97M-V on a cluster": -15.8}}, {"celsius": 250, "log10_per_second": {"r²SCAN+rVV10": -0.5, "CCSD(T) on a cluster": null, "HSE06-D3(BJ)": null, "rev-vdW-DF2": 1.4, "RPBE": null, "ωB97M-V on a cluster": null}}]}, {"of": "Backwards from the path's end over the saddle.", "rates": [{"celsius": 25, "log10_per_second": {"r²SCAN+rVV10": 8.9, "CCSD(T) on a cluster": 3.7, "HSE06-D3(BJ)": 6.4, "rev-vdW-DF2": null, "RPBE": 10.5, "ωB97M-V on a cluster": 5.0}}, {"celsius": 250, "log10_per_second": {"r²SCAN+rVV10": 10.5, "CCSD(T) on a cluster": 7.5, "HSE06-D3(BJ)": 9.1, "rev-vdW-DF2": null, "RPBE": 11.4, "ωB97M-V on a cluster": 8.3}}, {"celsius": 600, "log10_per_second": {"r²SCAN+rVV10": 11.4, "CCSD(T) on a cluster": 9.6, "HSE06-D3(BJ)": 10.5, "rev-vdW-DF2": null, "RPBE": 11.9, "ωB97M-V on a cluster": 10.0}}]}]}, "notes": ["Where two minima follow each other on the path, the saddle between them wasn't located. They can differ in conformation or in bonding."], "states": {"about": "All of these are r²SCAN+rVV10's, unless a key names another method. An atom's number is its place in the cell, and a bonded neighbour is any atom within about 1.3 times the sum of the covalent radii, which at a saddle can be a mere contact. Energies count from the surface before the step, with any arriving gas far away. An imaginary wavenumber is from DFT's curvature along a direction that the optimiser's model gave, so its size is roughly a lower limit. An atom's moment is that within its Voronoi cell. A slab's gap and edges are those of the whole thin slab at its k-points, surface states and underside included, so they aren't the material's own. The dipole is the whole cell's, and is positive where its positive end is on top. Bader's charges are from VASP's smooth valence density, in basins that critic2 found, and in tests lay up to 0.23 e from those of our DFT code (about 6% of Si's, and 10% of H's). ", "in_order": [{"state": "the surface before the step", "is": "a minimum", "lengths_Å": {"Si81–O57": 1.62}, "bonded_neighbours_Å": {"O57": "Si53 1.61, Si81 1.62", "Si81": "F101 1.57, O85 1.61, O78 1.61, O57 1.62"}, "bader_charges_e": {"O57": -1.63, "Si81": 3.26}, "gap_eV": {"r²SCAN+rVV10": 7.07, "HSE06-D3(BJ)": 8.23}, "band_edges_from_the_vacuum_eV": {"r²SCAN+rVV10": {"highest_filled": -9.39, "lowest_empty": -2.32}, "HSE06-D3(BJ)": {"highest_filled": -10.3, "lowest_empty": -2.07}}, "dipole_e_Å": -1.08, "angles_deg": {"Si81–O57–Si53": 140}}, {"state": "the arriving gas", "is": "an atom of Cl", "bonded_neighbours_Å": {"Cl105": "none"}, "bader_charges_e": {"Cl105": 0.0}, "moments_muB": {"molecule": 1.0, "Cl105": 1.0}}, {"state": "the path's start", "is": "a minimum", "energy_eV": -0.2, "lengths_Å": {"Si81–Cl105": 3.69, "Si81–O57": 1.61}}, {"state": "intermediate 1", "is": "a minimum", "energy_eV": -0.22, "lengths_Å": {"Si81–Cl105": 3.33, "Si81–O57": 1.61}, "bonded_neighbours_Å": {"O57": "Si81 1.61, Si53 1.61", "Si81": "F101 1.57, O78 1.61, O57 1.61, O85 1.62", "Cl105": "none"}, "bader_charges_e": {"O57": -1.62, "Si81": 3.26, "Cl105": -0.04}, "moments_muB": {"cell": 1.0, "Cl105": 0.91}, "gap_eV": {"r²SCAN+rVV10": 1.5, "HSE06-D3(BJ)": 2.74}, "dipole_e_Å": -1.11}, {"state": "the saddle", "is": "a saddle", "energy_eV": 1.17, "lengths_Å": {"Si81–Cl105": 2.08, "Si81–O57": 2.1}, "angles_deg": {"O57–Si81–Cl105": 168}, "bonded_neighbours_Å": {"O57": "Si53 1.65, Si81 2.10", "Si81": "F101 1.58, O78 1.61, O85 1.64, O57 2.10, Cl105 2.08", "Cl105": "Si81 2.08"}, "bader_charges_e": {"O57": -1.08, "Si81": 3.21, "Cl105": -0.69}, "moments_muB": {"cell": 1.0, "O57": 0.65, "O85": 0.23}, "gap_eV": {"r²SCAN+rVV10": 0.9, "HSE06-D3(BJ)": 1.72}, "dipole_e_Å": -1.19}, {"state": "the path's end", "is": "a minimum", "energy_eV": 0.94, "lengths_Å": {"Si81–Cl105": 2.02, "Si81–O57": 2.88}, "bonded_neighbours_Å": {"O57": "Si53 1.65", "Si81": "F101 1.57, O78 1.60, O85 1.61, Cl105 2.02", "Cl105": "Si81 2.02"}, "bader_charges_e": {"O57": -0.87, "Si81": 3.2, "Cl105": -0.74}, "moments_muB": {"cell": 1.0, "O57": 0.89}, "gap_eV": {"r²SCAN+rVV10": 1.78, "HSE06-D3(BJ)": 3.16}, "dipole_e_Å": -1.06}]}, "structures": {"about": "Positions in Å of the reacting groups and the atoms that hold them, with the vacuum along +z. The minima and saddles are r²SCAN+rVV10's. The slab is periodic in its plane, so two bonded atoms may be printed a cell apart.", "the path's start": "Si53 6.38 9.89 11.32; O57 5.33 11.05 11.72; O78 3.86 13.11 12.38; Si81 5.16 12.25 12.79; O85 6.46 13.21 12.82; F101 4.97 11.66 14.23; Cl105 7.52 13.69 15.23", "the saddle": "Si53 6.42 9.96 11.35; O57 5.43 11.21 11.74; O78 3.87 13.14 12.41; Si81 5.09 12.59 13.29; O85 6.61 12.85 12.71; F101 4.81 11.29 14.15; Cl105 5.17 14.02 14.79", "the path's end": "Si53 6.37 9.87 11.30; O57 5.15 10.93 11.63; O78 3.81 13.32 12.43; Si81 4.98 13.11 13.50; O85 6.43 13.09 12.78; F101 4.78 11.77 14.30; Cl105 4.95 14.62 14.83"}, "run_times": ["search for the step's paths with the learned potential PET-MAD and D3(BJ) (105 atoms): 2,602 s on 16 vCPUs (AMD EPYC).", "starts for a second search with the learned potential PET-MAD and D3(BJ) (105 atoms): 306 s on 8 vCPUs (AMD EPYC).", "searches for saddles and their ends with a learned potential, and not DFT (105 atoms): 41 s on one shared H100.", "single points on a second search's paths with the learned potential PET-MAD and D3(BJ) (105 atoms): 53 s on 4 vCPUs (AMD EPYC).", "search for the lowest product with the learned potential PET-MAD and D3(BJ) (105 atoms): 271 s on 16 vCPUs (AMD EPYC).", "first guesses at the step's saddles with the learned potential PET-MAD and D3(BJ) (105 atoms): 335 s on 16 vCPUs (AMD EPYC).", "relaxations with a learned potential, and not DFT (105 atoms): 27 s on one shared H100.", "checks of the proposed structures with the learned potential PET-MAD and D3(BJ) (105 atoms): 18 s on 8 vCPUs (AMD EPYC).", "search for open lines to the bond with the learned potential PET-MAD and D3(BJ) (105 atoms): 901 s on 16 vCPUs (Intel Xeon).", "search for an intact product with the learned potential PET-MAD and D3(BJ) (105 atoms): 699 s on 16 vCPUs (AMD EPYC).", "single points of a molecule or a capped cluster in HSE06-D3(BJ), ωB97M-V, r²SCAN+rVV10, in a triple-zeta basis, in PySCF, 5 runs (1 to 12 atoms): 7 to 262 s each on 8 vCPUs (AMD EPYC).", "CCSD(T) of a molecule or a capped cluster in a triple-zeta basis, with MP2 in a quadruple-zeta one, in PySCF, 2 runs (1 to 11 atoms): 6 to 134 s each on 8 vCPUs (AMD EPYC).", "CCSD(T) of a molecule or a capped cluster in a triple-zeta basis, with MP2 in a quadruple-zeta one, in PySCF, 3 runs (12 atoms): 1,306 to 1,724 s each on 16 vCPUs (AMD EPYC)."]}